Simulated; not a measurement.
{"formula": "RbLi2Br2Cl", "space_group": "Cmcm", "property": "band gap", "method": {"name": "HSE06, without phonons or spin–orbit coupling, but for the values that name the coupling", "program": "dft"}, "notes": ["Coordinates of k are in the reciprocal axes of the conventional cell."], "structure": {"cell": {"a": 9.681, "b": 11.465, "c": 5.817}, "sites": [["Rb", "4c", 0, 0.1758, 0.25], ["Li", "8e", 0.3452, 0, 0], ["Br", "8g", 0.2075, 0.8756, 0.25], ["Cl", "4c", 0, 0.5969, 0.25]], "relaxed_in": "r²SCAN+rVV10", "starting_structure": "a calculated one from the Alexandria database"}, "values": {"band_gap_eV": 5.78, "gap_type": "indirect", "valence_top_at": "zone-boundary point k = (0, 1, 0)", "conduction_bottom_at": "Γ", "least_direct_gap_eV": 5.87, "least_direct_gap_at": "Γ", "band_gap_with_spin_orbit_eV": 5.73}, "ground_state": {"method": "r²SCAN+rVV10", "program": "dft", "energy_above_hull_meV_per_atom": 40, "band_gap_eV": 5.19, "magnetic_order": "none"}, "notes_on_the_results": {"notes": ["The gap with spin–orbit coupling is HSE06's, less the 0.05 eV that the coupling takes from the gap in r²SCAN on this structure."], "on_the_method": {"known_error": "In our tests on ten ionic halides to which it gave 4 to 6 eV, HSE06 was 1.1 to 2.6 eV narrower than the measured band gap."}}, "run_times": {"this_property": ["HSE06 single point with band energies (12 atoms, 16 k-points, bands at 1 k-point): 10 s on 16 vCPUs (Intel Xeon).", "r²SCAN single point, 2 runs (12 atoms): 9 s (32 k-points) and 13 s (120 k-points) on 4 vCPUs (Intel Xeon).", "r²SCAN single point with band energies, 3 runs (12 atoms, 32 k-points): from 13 s (bands at 15 k-points) to 17 s (bands at 55 k-points) on 4 vCPUs (Intel Xeon), summing to 44 s.", "r²SCAN+SOC single point with band energies (12 atoms, 32 k-points, with a search for the band edges over many further k-points): 14 s on 16 vCPUs (Intel Xeon).", "Together these used 11 vCPU-minutes.", "Of these, the runs added for a study of the band edges with spin–orbit coupling (methods run: r²SCAN, r²SCAN+SOC) used 8.1 vCPU-minutes.", "A calculation may also rest on runs that weren't added for it."]}}